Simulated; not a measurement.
{"formula": "Pt5Se4", "space_group": "P2_1/c", "property": "the formation energy and the cohesive energy", "method": {"name": "the RPA on formation and cohesion, starting from the crystal as relaxed in r²SCAN", "program": "VASP 6.6.1", "as_run": ["VASP calculated the energy by the RPA, with exact exchange, on r²SCAN's orbitals, for the structure that r²SCAN relaxed, and moved no atom."], "by_quantity": ["formation energy, cohesive energy: RPA"], "in_general": "Exact exchange plus correlation in the random-phase approximation (RPA), on r²SCAN's orbitals, for the relaxed crystal, its elements and most free atoms, without vibrations. It takes metals and magnets. In our tests it missed 41 measured formation enthalpies by 0.05 eV per atom on average, and r²SCAN by 0.07. Twelve light insulators' cohesive energies were 0.1 to 0.4 eV per atom below the measurements in Goldzak et al. (2022). VASP gives the exchange and correlation energies. In a second check, our DFT code repeats them for the crystal and most elements, but no free atom. Our own scripts combine and extrapolate runs with several cutoffs, k-meshes, boxes and frozen cores.", "caveats": ["The error is judged from the changes with the k-mesh and from tests against a second program. The cohesive energy's error also has an allowance for the free atoms, which is largest, and partly a guess, for an open d shell. Both errors leave out the RPA's own error.", "The RPA's orbitals, r²SCAN's and not PBEsol's, were chosen here partly because they matched measured energies and volumes slightly better, in tests that may have included this crystal."]}, "notes": ["VASP calculated the energy by the RPA, with exact exchange, on r²SCAN's orbitals, for the structure that r²SCAN relaxed, and moved no atom.", "The exact exchange has a correction for the frozen outer core of Se, from separate runs with and without those shells in the valence.", "The error is judged from the changes with the k-mesh and from tests against a second program. The cohesive energy's error also has an allowance for the free atoms, which is largest, and partly a guess, for an open d shell. Both errors leave out the RPA's own error. Between two forms of one formula the elements cancel, which usually leaves an error of 0.01 to 0.025 eV per atom. The calculations went as far as 24 k-points for Pt₅Se₄, with reduced cutoffs on the finest mesh."], "structure": {"cell": {"a": 6.622, "b": 4.648, "c": 11.21, "beta": 101.6}, "sites": [["Pt", "2a", 0, 0, 0], ["Pt", "4e", 0.2232, 0.1616, 0.673], ["Pt", "4e", 0.3315, 0.6684, 0.0023], ["Se", "4e", 0.0887, 0.135, 0.3622], ["Se", "4e", 0.4861, 0.5399, 0.3559]], "relaxed_in": "r²SCAN", "starting_structure": "a measured one from the Crystallography Open Database"}, "values": {"formation_energy_by_the_RPA_in_eV_per_atom": -0.33, "cohesive_energy_by_the_RPA_in_eV_per_atom": 4.49}, "notes_on_the_results": {"notes": ["Formation energy by the RPA: −0.33 ± 0.03 eV per atom, from fcc Pt (space group Fm-3m) and trigonal Se (space group P3_121), whose energies were found beforehand. Solid Pt and Se are as r²SCAN+rVV10 relaxed them.", "r²SCAN itself gives a formation energy of −0.375 eV per atom.", "Cohesive energy by the RPA: 4.49 ± 0.15 eV per atom, from free atoms, without zero-point motion. For comparison, it gives 5.6 ± 0.3 for fcc Pt and 2.37 for trigonal Se, in eV per atom.", "r²SCAN itself gives a cohesive energy of 4.65 eV per atom. On the same structure as the RPA, exact exchange alone gives 1.1 eV per atom. All of these leave out spin–orbit coupling, which lowers a free atom of Pt, whose shell is open. That alone would make a measured cohesive energy lower, by up to about 0.35 eV per atom."], "on_the_method": {"uncertainty_of_the_calculation": {"formation energy": "0.03 eV per atom", "cohesive energy": "0.15 eV per atom"}}}, "run_times": {"this_calculation": ["Choice of k-meshes: 1 s on 4 vCPUs (AMD EPYC).", "VASP, r²SCAN ground state (18 atoms, 864 k-points): 35 min on 16 vCPUs (AMD EPYC).", "VASP, RPA@r²SCAN total energy with its ground state (18 atoms, 4 k-points, 400 eV cutoff, all bands, 267 eV response cutoff): 4.1 h on 32 vCPUs (AMD EPYC).", "VASP, EXX@r²SCAN energy with its ground state, 2 runs (18 atoms, 6 k-points): 2.0 to 5.2 min each on 16 vCPUs (AMD EPYC).", "VASP, RPA@r²SCAN total energy at reduced cutoffs with its ground state, 3 runs (18 atoms, 320 eV cutoff, bands to 198 eV, 135 eV response cutoff): from 8.2 min (4 k-points) to 3.6 h (24 k-points) on 32 vCPUs (AMD EPYC), summing to 4.7 h.", "Together these used 295 vCPU-hours."]}}